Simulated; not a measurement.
{"material": "amorphous SiO₂/largely crystalline HfO₂ with an oxide layer of Be, at 3.6×10¹⁴ cations/cm²", "family": "thinner and thicker dipole layers between amorphous silica and largely crystalline hafnia", "design": {"dopant": "Be", "codopant": null, "share": 50, "cations": 4}, "added_cations_1e14_per_cm2": {"Be": 3.63}, "method": "Learned potentials made this structure. NEP89 quenched the two films, and PET-MAD relaxed them, and then, with every mass set to 25 u, melted the middle of the stack at 5000 K, held it at 3200 K for 4.5 ps, cooled it to 1400 K in 9 ps and then to 100 K, and relaxed it. r²SCAN at 500 eV (PAW, Γ point, dipole correction) then relaxed it for up to 12 steps, towards 0.12 eV/Å. Atoms tagged 0 stayed where the potentials put them, and those tagged 2 moved as one body. The undoped stacks' and crystalline oxides' values were calculated beforehand in the DFT code, with the same PAW files. A threshold shift is the vacuum step of a blank, which is the same stack with a layer of HfO₂, less this stack's. The blank's layer has as many cations as this one. What HSE06 adds to the blank is taken from a blank with eight. No cell was tested for whether bonds still join the silica to the hafnia.", "check_against_measurements": "At this dose the method failed its check. With La, Al and Y, mean shifts from the blank were 0.165 V off, where predicting no shift gives 0.166, though the three came out in the measured order. From the stack with no layer, which wasn't the check's zero, they were 0.05 V off. The measured values were interpolated or scaled from other doses, and the other elements and quantities are unchecked at this one. No measured shift was compared for Be.", "limits": "There is no silicon channel, gate metal or fixed charge, and the layer was put at the interface by hand. The potentials have no explicit long-range electrostatics. PET-MAD's energies favour large dipoles more than r²SCAN's do, so it probably exaggerates differences between layers. The slab's free faces can set its gap. The melt's height is fixed by an assumed volume for each oxide, which the added thickness mostly repeats.", "note": "This is one small glass. Its step scatters from glass to glass by 0.6 to 1.2 V, depending on the layer, so only the mean of many is a prediction. A state's shares are as the DFT code divides it among the atoms, and another division would give other shares.", "zero_of_the_shifts": "The blank only adds HfO₂ to HfO₂, which should shift nothing, yet its vacuum step lies 0.21 ± 0.05 V from that of the stack with no layer, for an unknown cause. So the zero of these shifts is unsure by about that much, and those from the blank were mostly more negative than the measured ones.", "threshold_shift_of_all_cells_V": {"mean": 0.007, "standard_error": 0.064, "cells": 128, "mean_from_the_stack_with_no_layer": 0.22}, "r2SCAN": {"vacuum_step_hafnia_less_silica_eV": 0.107, "slab_gap_eV": 3.629, "highest_filled_state_shares": {"O": 0.95, "Si": 0.0, "Hf": 0.05, "Be": 0.0}, "lowest_empty_state_shares": {"O": 0.58, "Si": 0.4, "Hf": 0.01, "Be": 0.01}, "threshold_shift_V": -0.621, "largest_force_left_eV_per_angstrom": 0.108, "dopants": {"Be": {"effective_coordination_number": 3.23, "oxygen_bond_angstrom": 1.571, "share_of_its_oxygens_on_Si": 0.25, "share_of_its_oxygens_on_Hf": 0.92}}, "Si_O_Si_bridges": 42, "oxygens_on_one_Si": 11, "O_O_bonds": 0}, "structure_from_the_learned_potentials": {"cell_angstrom": [10.5, 10.5, 27.0], "elements": "O O O Si O O Si O O Si Si Si O O Si Si O Si O Si O Si Si Si O O Si O Si O O O Si Si O O Si O O Si O O Si O O O O O O O O O O Si O Si Si O O Si O O O O O O O O Si O O O O Hf Hf O O O O O O O O Hf Hf O O Hf O O O Hf O O O O Hf Hf O O O O Hf O Hf O O O Hf O Hf Hf O O O O O Hf Hf Hf O O O Hf Hf O O Hf O Hf O O O Hf O Hf O O O O Hf O Hf O O O Be Be O Be O Be", "tags": "01101111001111000100001000001101110101111011110100001100111001111000101021211221222121121211111111222211122221221211122112212211122222112112221111111111", "positions_angstrom": [[9.99, 1.163, 5.259], [6.836, 1.188, 10.802], [5.403, 4.915, 14.031], [6.334, 0.602, 7.049], [10.212, 8.238, 9.211], [9.424, 4.909, 11.496], [0.192, 2.959, 13.972], [0.476, 9.509, 11.242], [8.33, 4.993, 7.751], [7.31, 4.896, 9.015], [0.014, 1.764, 9.143], [4.188, 8.586, 9.657], [8.269, 9.489, 10.532], [0.179, 3.004, 10.117], [10.016, 8.405, 7.639], [2.273, 7.023, 6.869], [2.165, 5.665, 5.971], [8.406, 6.135, 11.45], [5.89, 4.426, 8.335], [10.462, 2.546, 6.048], [2.137, 4.033, 8.04], [7.879, 7.685, 5.825], [4.355, 4.493, 11.211], [8.198, 4.75, 6.134], [9.816, 9.944, 7.138], [5.176, 10.099, 6.497], [4.969, 8.501, 6.719], [7.59, 0.715, 6.03], [6.732, 2.761, 11.208], [7.591, 6.166, 10.016], [8.616, 7.689, 7.263], [5.144, 3.097, 11.151], [0.313, 4.193, 11.159], [9.683, 8.709, 10.666], [2.608, 6.528, 8.394], [7.518, 3.62, 10.041], [9.007, 10.452, 5.814], [3.189, 4.565, 12.275], [3.777, 4.786, 9.766], [7.764, 0.342, 9.811], [2.607, 0.507, 11.67], [3.49, 7.952, 6.274], [5.812, 6.112, 12.994], [9.308, 7.463, 11.616], [9.094, 1.132, 9.464], [3.647, 2.199, 14.009], [8.546, 9.016, 5.062], [0.776, 3.54, 12.559], [6.987, 0.029, 8.414], [0.841, 7.789, 6.918], [8.214, 6.169, 5.292], [1.482, 3.083, 5.687], [4.86, 8.498, 11.036], [0.221, 0.08, 14.876], [6.249, 7.796, 5.981], [5.566, 3.624, 6.936], [2.357, 5.136, 9.186], [7.474, 5.976, 12.823], [1.217, 0.722, 9.388], [2.477, 4.132, 6.455], [10.492, 2.224, 7.631], [7.237, 3.064, 12.69], [5.356, 7.552, 13.486], [2.742, 9.238, 9.606], [3.339, 4.437, 16.144], [5.664, 2.043, 7.249], [4.088, 3.887, 6.308], [4.992, 8.235, 8.308], [1.765, 10.249, 10.551], [6.736, 4.058, 5.888], [1.246, 5.268, 10.351], [9.41, 3.754, 5.704], [3.67, 0.409, 19.924], [9.213, 10.478, 17.949], [2.257, 5.666, 20.409], [5.188, 2.181, 17.832], [3.062, 9.2, 18.218], [8.878, 2.167, 21.889], [8.88, 9.163, 21.89], [2.429, 5.524, 18.238], [1.142, 0.416, 20.124], [6.393, 3.917, 20.124], [0.82, 9.167, 21.936], [7.513, 7.3, 17.15], [10.174, 0.415, 21.516], [1.437, 7.298, 16.734], [7.45, 8.532, 15.295], [2.258, 9.166, 20.41], [7.039, 3.054, 16.089], [8.879, 5.667, 21.891], [1.839, 10.262, 15.046], [8.415, 4.114, 17.459], [9.771, 0.521, 16.096], [1.792, 5.958, 14.503], [7.69, 5.69, 18.37], [4.949, 9.963, 13.46], [3.718, 7.304, 17.701], [7.39, 4.093, 14.435], [8.921, 7.41, 19.932], [3.628, 9.164, 21.882], [8.922, 0.411, 19.933], [0.82, 2.167, 21.937], [3.208, 0.361, 13.556], [2.878, 8.61, 13.074], [1.91, 7.938, 14.645], [6.394, 0.418, 20.124], [3.669, 3.913, 19.926], [1.141, 3.916, 20.121], [4.922, 7.416, 21.511], [1.333, 3.441, 15.025], [7.51, 9.167, 20.417], [2.256, 2.167, 20.409], [7.757, 9.199, 18.206], [6.068, 2.166, 21.938], [4.97, 5.659, 17.991], [9.301, 3.582, 14.412], [0.195, 1.318, 13.804], [4.921, 0.415, 21.51], [10.174, 3.915, 21.515], [3.166, 4.057, 14.158], [2.591, 2.152, 18.19], [1.143, 7.415, 20.123], [6.395, 7.417, 20.126], [4.079, 3.952, 17.935], [4.922, 3.916, 21.51], [6.068, 5.665, 21.938], [10.271, 4.439, 17.164], [5.429, 8.914, 15.236], [4.664, 0.033, 16.114], [7.508, 2.167, 20.416], [3.627, 2.164, 21.88], [3.628, 5.667, 21.881], [0.821, 5.665, 21.936], [10.174, 7.415, 21.515], [5.611, 7.989, 17.108], [1.405, 5.212, 16.445], [3.671, 7.412, 19.925], [7.786, 5.523, 15.9], [9.42, 7.753, 16.564], [8.919, 3.914, 19.933], [7.509, 5.667, 20.418], [6.068, 9.168, 21.937], [3.754, 0.583, 17.817], [3.651, 7.874, 15.628], [5.322, 5.765, 11.502], [0.203, 9.33, 18.192], [0.228, 8.077, 17.347], [4.472, 8.607, 12.608], [10.274, 9.033, 14.458], [9.008, 8.472, 15.253], [7.891, 2.101, 18.185], [6.606, 2.171, 17.271]]}, "structure_after_r2SCAN": {"cell_angstrom": [10.5, 10.5, 27.0], "elements": "O O O Si O O Si O O Si Si Si O O Si Si O Si O Si O Si Si Si O O Si O Si O O O Si Si O O Si O O Si O O Si O O O O O O O O O O Si O Si Si O O Si O O O O O O O O Si O O O O Hf Hf O O O O O O O O Hf Hf O O Hf O O O Hf O O O O Hf Hf O O O O Hf O Hf O O O Hf O Hf Hf O O O O O Hf Hf Hf O O O Hf Hf O O Hf O Hf O O O Hf O Hf O O O O Hf O Hf O O O Be Be O Be O Be", "tags": "01101111001111000100001000001101110101111011110100001100111001111000101021211221222121121211111111222211122221221211122112212211122222112112221111111111", "positions_angstrom": [[9.99, 1.163, 5.259], [6.924, 1.174, 10.813], [5.652, 4.857, 14.086], [6.334, 0.602, 7.049], [10.241, 8.224, 9.2], [9.515, 4.887, 11.497], [0.527, 2.873, 13.932], [0.516, 9.539, 11.205], [8.33, 4.993, 7.751], [7.31, 4.896, 9.015], [0.051, 1.738, 9.133], [4.229, 8.556, 9.684], [8.291, 9.442, 10.512], [0.154, 3.01, 10.06], [10.016, 8.405, 7.639], [2.273, 7.023, 6.869], [2.165, 5.665, 5.971], [8.517, 6.12, 11.432], [5.89, 4.426, 8.335], [10.462, 2.546, 6.048], [2.137, 4.033, 8.04], [7.879, 7.685, 5.825], [4.439, 4.474, 11.225], [8.198, 4.75, 6.134], [9.816, 9.944, 7.138], [5.176, 10.099, 6.497], [4.969, 8.501, 6.719], [7.59, 0.715, 6.03], [6.815, 2.752, 11.197], [7.659, 6.15, 10.019], [8.616, 7.689, 7.263], [5.224, 3.076, 11.109], [0.378, 4.149, 11.133], [9.731, 8.71, 10.655], [2.608, 6.528, 8.394], [7.565, 3.605, 10.002], [9.007, 10.452, 5.814], [3.325, 4.518, 12.341], [3.828, 4.828, 9.798], [7.802, 0.307, 9.801], [2.745, 0.44, 11.617], [3.49, 7.952, 6.274], [6.006, 6.043, 13.021], [9.407, 7.454, 11.601], [9.162, 1.04, 9.443], [3.987, 2.094, 13.9], [8.546, 9.016, 5.062], [0.903, 3.442, 12.46], [6.987, 0.029, 8.414], [0.841, 7.789, 6.918], [8.214, 6.169, 5.292], [1.482, 3.083, 5.687], [4.944, 8.439, 11.035], [0.613, 0.019, 14.89], [6.249, 7.796, 5.981], [5.566, 3.624, 6.936], [2.407, 5.131, 9.189], [7.649, 5.939, 12.824], [1.298, 0.746, 9.373], [2.477, 4.132, 6.455], [10.492, 2.224, 7.631], [7.369, 3.071, 12.659], [5.593, 7.498, 13.492], [2.778, 9.192, 9.608], [3.751, 4.162, 16.211], [5.664, 2.043, 7.249], [4.088, 3.887, 6.308], [4.992, 8.235, 8.308], [1.829, 10.242, 10.525], [6.736, 4.058, 5.888], [1.31, 5.239, 10.356], [9.41, 3.754, 5.704], [4.362, 0.376, 19.943], [9.698, 10.481, 17.94], [2.95, 5.632, 20.428], [5.768, 2.132, 17.942], [3.596, 9.182, 18.264], [9.571, 2.134, 21.908], [9.573, 9.13, 21.909], [3.089, 5.494, 18.253], [1.835, 0.383, 20.143], [7.086, 3.884, 20.143], [1.513, 9.134, 21.955], [7.916, 7.235, 17.158], [10.867, 0.382, 21.535], [1.856, 7.209, 16.826], [7.856, 8.434, 15.258], [2.951, 9.132, 20.429], [7.413, 2.987, 16.092], [9.572, 5.634, 21.91], [2.228, 10.218, 15.107], [8.908, 4.082, 17.386], [10.141, 0.532, 16.05], [2.34, 5.902, 14.641], [8.334, 5.666, 18.366], [5.175, 9.905, 13.448], [4.261, 7.319, 17.727], [7.715, 4.016, 14.442], [9.614, 7.377, 19.951], [4.321, 9.13, 21.901], [9.615, 0.378, 19.952], [1.512, 2.133, 21.956], [3.428, 0.287, 13.481], [3.108, 8.546, 13.106], [2.301, 7.88, 14.766], [7.087, 0.385, 20.143], [4.361, 3.88, 19.945], [1.833, 3.882, 20.14], [5.614, 7.382, 21.53], [1.685, 3.418, 14.919], [8.202, 9.134, 20.436], [2.949, 2.134, 20.428], [8.302, 9.141, 18.221], [6.76, 2.133, 21.956], [5.62, 5.641, 17.786], [9.591, 3.39, 14.399], [0.65, 1.224, 13.771], [5.614, 0.382, 21.529], [10.867, 3.882, 21.534], [3.588, 3.95, 14.205], [3.19, 2.122, 18.235], [1.836, 7.382, 20.142], [7.088, 7.384, 20.145], [4.71, 3.939, 17.942], [5.614, 3.882, 21.529], [6.761, 5.632, 21.957], [10.769, 4.358, 17.138], [5.854, 8.935, 15.225], [5.266, 0.071, 16.148], [8.201, 2.134, 20.435], [4.319, 2.131, 21.899], [4.321, 5.634, 21.9], [1.514, 5.631, 21.955], [10.866, 7.382, 21.534], [6.071, 8.071, 17.133], [1.932, 5.139, 16.534], [4.363, 7.378, 19.944], [8.196, 5.442, 15.859], [9.833, 7.643, 16.563], [9.612, 3.881, 19.952], [8.202, 5.633, 20.437], [6.761, 9.135, 21.956], [4.334, 0.566, 17.856], [4.075, 7.932, 15.687], [5.468, 5.688, 11.544], [0.693, 9.338, 18.068], [0.626, 7.999, 17.38], [4.681, 8.536, 12.646], [10.671, 8.969, 14.487], [9.412, 8.368, 15.259], [8.472, 2.064, 18.152], [7.141, 2.095, 17.307]]}, "run_times": ["melt and quench of 2 cells with the learned potential PET-MAD, 64 runs (152 atoms): 2,042 to 4,110 s each on 4 vCPUs (AMD EPYC, Intel Xeon).", "r²SCAN relaxation, 128 runs (152 atoms): 95 to 919 s each on 16 vCPUs (AMD EPYC, Intel Xeon).", "HSE06 single point, 4 runs (152 atoms): 384 to 696 s each on 16 vCPUs (AMD EPYC, Intel Xeon)."]}